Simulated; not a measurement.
{"material": "amorphous SiO₂/largely crystalline HfO₂ with an oxide layer of 75% B and 25% In", "family": "dipole layers between amorphous silica and largely crystalline hafnia", "design": {"dopant": "B", "codopant": "In", "share": 25}, "added_cations_1e14_per_cm2": {"B": 5.44, "In": 1.81}, "method": "Learned potentials made this structure. NEP89 quenched the two films, and PET-MAD relaxed them, and then, with every mass set to 25 u, melted the middle of the stack at 5000 K, held it at 3200 K for 4.5 ps, cooled it to 1400 K in 9 ps and then to 100 K, and relaxed it. r²SCAN at 500 eV (PAW, Γ point, dipole correction) then relaxed it for up to 12 steps, towards 0.12 eV/Å. Atoms tagged 0 stayed where the potentials put them, and those tagged 2 moved as one body. The undoped stacks' and crystalline oxides' values were calculated beforehand in the DFT code, with the same PAW files. A threshold shift is the vacuum step of a blank, which is the same stack with a layer of HfO₂, less this stack's.", "check_against_measurements": "This method missed its check: for six elements, differences between mean shifts were 0.32 V off, where 0.25 was allowed and predicting no change gives 0.44. That supports a large change's direction, and not its size. The other quantities are unchecked. No measured shift was compared for B. No measured shift was compared for In.", "limits": "There is no silicon channel, gate metal or fixed charge, and the layer was put at the interface by hand. The potentials have no explicit long-range electrostatics. PET-MAD's energies favour large dipoles more than r²SCAN's do, so it probably exaggerates differences between layers. The slab's free faces can set its gap. The melt's height is fixed by an assumed volume for each oxide, which the added thickness mostly repeats.", "note": "This is one small glass. Its step scatters from glass to glass by 0.6 to 1.2 V, depending on the layer, so only the mean of many is a prediction. A state's shares are as the DFT code divides it among the atoms, and another division would give other shares.", "zero_of_the_shifts": "The blank only adds HfO₂ to HfO₂, which should shift nothing, yet its vacuum step lies 0.26 ± 0.05 V from that of the stack with no layer, for an unknown cause. So the zero of these shifts is unsure by about that much, and those from the blank were mostly more negative than the measured ones. This layer's mean shift is negative from the blank and positive from the stack with no layer, so the calculation doesn't show which way it moves a threshold.", "threshold_shift_of_all_cells_V": {"mean": -0.153, "standard_error": 0.076, "cells": 126, "mean_from_the_stack_with_no_layer": 0.111}, "r2SCAN": {"vacuum_step_hafnia_less_silica_eV": -0.743, "slab_gap_eV": 3.254, "highest_filled_state_shares": {"O": 0.94, "Si": 0.0, "Hf": 0.01, "B": 0.02, "In": 0.02}, "lowest_empty_state_shares": {"O": 0.56, "Si": 0.1, "Hf": 0.01, "B": 0.0, "In": 0.33}, "threshold_shift_V": 0.009, "largest_force_left_eV_per_angstrom": 0.1, "dopants": {"B": {"effective_coordination_number": 2.97, "oxygen_bond_angstrom": 1.371, "share_of_its_oxygens_on_Si": 0.19, "share_of_its_oxygens_on_Hf": 0.62}, "In": {"effective_coordination_number": 4.67, "oxygen_bond_angstrom": 2.142, "share_of_its_oxygens_on_Si": 0.7, "share_of_its_oxygens_on_Hf": 0.3}}, "Si_O_Si_bridges": 43, "oxygens_on_one_Si": 10, "O_O_bonds": 0}, "structure_from_the_learned_potentials": {"cell_angstrom": [10.5, 10.5, 29.0], "elements": "O O Si O O O O O O O Si O O O Si Si O O Si Si O O Si Si O O Si O Si Si O Si Si Si Si Si O Si Si O Si O Si O O O O O Si O O O O O O Si O O O O O O O Si O O Si O O O O O O Hf Hf Hf O O O Hf O O O O O Hf O O O Hf Hf Hf O O O Hf O O O O O Hf O O O O O O O Hf O O O O Hf O Hf O O Hf Hf O O O Hf O O O O O Hf O Hf Hf Hf Hf O Hf O O O Hf O Hf B B O B B In O In O O B O O O O B O O O O", "tags": "10100010110100101111011010000011100011111111101011110000100000100001011122112221211122111112122221211212212122121111121221112222222111121112222111111111111111111111", "positions_angstrom": [[8.586, 8.956, 10.381], [10.096, 2.97, 6.399], [1.493, 9.479, 11.646], [10.276, 7.886, 8.523], [8.275, 9.634, 7.879], [0.673, 5.413, 7.641], [7.522, 3.132, 10.391], [6.567, 9.819, 5.734], [1.159, 6.325, 10.106], [1.661, 0.047, 12.884], [7.968, 6.648, 6.748], [1.942, 7.68, 19.776], [10.433, 0.871, 7.944], [6.603, 4.826, 8.74], [6.787, 6.686, 12.339], [10.237, 1.318, 6.389], [5.37, 2.068, 13.15], [2.819, 0.895, 15.384], [8.13, 0.496, 14.193], [2.304, 5.568, 10.982], [8.426, 7.992, 5.892], [3.52, 2.016, 11.367], [5.416, 0.452, 13.019], [3.906, 7.888, 8.298], [2.129, 5.605, 12.601], [9.047, 0.356, 5.765], [1.273, 0.52, 8.775], [5.052, 3.951, 6.919], [8.095, 9.594, 6.266], [8.754, 8.41, 8.831], [5.272, 3.937, 11.192], [4.133, 7.806, 11.167], [3.049, 2.651, 9.949], [2.573, 0.771, 6.235], [4.541, 2.48, 7.37], [5.128, 10.182, 6.4], [2.812, 8.536, 11.771], [2.648, 10.337, 14.194], [9.06, 8.732, 11.962], [8.136, 7.576, 12.566], [6.535, 4.449, 10.31], [5.48, 7.667, 12.1], [4.435, 3.028, 12.256], [2.534, 4.138, 10.27], [3.58, 3.884, 13.27], [2.347, 10.496, 7.671], [8.21, 1.946, 13.467], [4.578, 6.407, 8.15], [9.24, 3.207, 10.33], [9.526, 4.1, 11.619], [7.067, 5.8, 11.007], [9.525, 1.612, 10.519], [7.896, 7.128, 8.317], [5.435, 1.147, 7.081], [3.135, 2.264, 6.574], [9.962, 4.317, 7.362], [8.714, 10.079, 12.887], [4.354, 2.448, 8.976], [2.32, 7.533, 8.06], [6.473, 6.124, 6.391], [8.878, 5.3, 6.638], [1.109, 0.936, 5.554], [4.339, 8.527, 9.73], [0.96, 6.769, 8.535], [9.624, 3.639, 8.808], [4.681, 8.892, 7.285], [5.628, 5.337, 7.542], [1.771, 1.951, 9.318], [3.78, 10.468, 5.476], [0.155, 8.587, 11.97], [4.135, 10.146, 13.51], [1.283, 10.056, 10.113], [5.753, 5.692, 21.514], [7.008, 2.19, 23.095], [0.432, 2.209, 19.235], [5.782, 1.984, 19.276], [8.476, 5.694, 21.7], [5.754, 2.19, 21.513], [5.716, 0.441, 23.47], [6.007, 5.632, 19.153], [5.714, 7.447, 23.47], [9.819, 0.426, 19.807], [2.781, 5.902, 18.67], [7.085, 0.305, 19.552], [0.461, 3.942, 23.462], [9.592, 7.442, 21.988], [3.762, 5.876, 14.437], [10.099, 4.051, 19.818], [7.838, 5.646, 17.862], [6.191, 9.511, 16.089], [8.488, 0.391, 18.083], [7.01, 9.189, 23.095], [6.778, 1.698, 17.469], [3.228, 2.193, 21.71], [5.756, 9.187, 21.512], [9.59, 3.942, 21.987], [0.462, 0.442, 23.462], [3.743, 6.292, 10.789], [8.478, 9.191, 21.702], [4.423, 3.97, 19.846], [9.831, 7.351, 19.932], [4.34, 7.445, 22.0], [1.56, 7.179, 16.157], [8.157, 7.44, 23.518], [2.902, 3.942, 23.522], [4.36, 7.449, 19.708], [5.714, 3.944, 23.47], [2.064, 3.629, 19.392], [8.155, 3.942, 23.514], [1.753, 9.191, 23.095], [1.875, 9.3, 17.289], [0.46, 7.442, 23.462], [0.815, 4.924, 16.188], [9.201, 2.234, 18.097], [7.804, 3.602, 17.214], [6.574, 4.132, 15.745], [2.711, 0.778, 17.42], [0.504, 5.686, 21.506], [5.174, 5.865, 17.423], [1.754, 5.69, 23.094], [7.009, 5.692, 23.095], [1.222, 1.953, 17.419], [4.596, 0.353, 19.913], [8.381, 0.086, 15.724], [9.591, 0.443, 21.989], [3.226, 9.195, 21.709], [2.902, 0.443, 23.524], [3.226, 5.694, 21.708], [0.501, 2.19, 21.508], [8.157, 0.441, 23.517], [4.342, 0.443, 22.001], [6.83, 3.745, 19.122], [8.622, 7.431, 18.367], [0.751, 9.304, 19.346], [5.74, 9.245, 19.324], [4.342, 3.944, 21.998], [6.053, 7.747, 15.419], [5.498, 5.794, 15.458], [7.258, 9.031, 17.687], [0.503, 9.187, 21.507], [8.474, 2.191, 21.701], [1.755, 2.192, 23.094], [2.9, 7.442, 23.523], [0.903, 5.592, 19.488], [10.202, 4.608, 15.418], [3.075, 7.043, 19.306], [9.727, 9.183, 17.979], [0.829, 6.193, 16.683], [1.86, 8.507, 16.158], [7.8, 1.063, 11.312], [0.022, 6.411, 17.797], [8.49, 4.122, 13.518], [6.078, 0.101, 11.598], [9.963, 5.281, 14.278], [3.129, 5.178, 13.473], [1.848, 0.435, 19.336], [4.792, 9.822, 17.454], [9.286, 3.653, 15.802], [6.498, 0.046, 14.218], [3.38, 3.384, 19.131], [2.203, 8.954, 14.91], [6.726, 5.608, 13.556], [3.877, 2.37, 18.293], [6.952, 7.434, 19.566]]}, "structure_after_r2SCAN": {"cell_angstrom": [10.5, 10.5, 29.0], "elements": "O O Si O O O O O O O Si O O O Si Si O O Si Si O O Si Si O O Si O Si Si O Si Si Si Si Si O Si Si O Si O Si O O O O O Si O O O O O O Si O O O O O O O Si O O Si O O O O O O Hf Hf Hf O O O Hf O O O O O Hf O O O Hf Hf Hf O O O Hf O O O O O Hf O O O O O O O Hf O O O O Hf O Hf O O Hf Hf O O O Hf O O O O O Hf O Hf Hf Hf Hf O Hf O O O Hf O Hf B B O B B In O In O O B O O O O B O O O O", "tags": "10100010110100101111011010000011100011111111101011110000100000100001011122112221211122111112122221211212212122121111121221112222222111121112222111111111111111111111", "positions_angstrom": [[8.599, 8.963, 10.356], [10.096, 2.97, 6.399], [1.484, 9.422, 11.566], [10.276, 7.886, 8.523], [8.275, 9.634, 7.879], [0.673, 5.413, 7.641], [7.586, 3.176, 10.405], [6.567, 9.819, 5.734], [1.165, 6.323, 10.1], [1.69, 0.054, 12.728], [7.968, 6.648, 6.748], [2.154, 7.542, 19.366], [10.433, 0.871, 7.944], [6.603, 4.826, 8.74], [6.798, 6.737, 12.213], [10.237, 1.318, 6.389], [5.486, 2.051, 13.022], [3.081, 0.856, 15.1], [8.22, 0.492, 13.977], [2.313, 5.552, 10.953], [8.426, 7.992, 5.892], [3.538, 2.061, 11.363], [5.532, 0.457, 12.756], [3.906, 7.888, 8.298], [2.14, 5.496, 12.565], [9.047, 0.356, 5.765], [1.273, 0.52, 8.775], [5.052, 3.951, 6.919], [8.095, 9.594, 6.266], [8.754, 8.41, 8.831], [5.31, 3.988, 11.163], [4.13, 7.797, 11.137], [3.055, 2.658, 9.941], [2.573, 0.771, 6.235], [4.541, 2.48, 7.37], [5.128, 10.182, 6.4], [2.776, 8.463, 11.707], [2.807, 10.327, 13.919], [9.108, 8.691, 11.908], [8.133, 7.607, 12.544], [6.589, 4.481, 10.303], [5.503, 7.726, 12.019], [4.511, 3.043, 12.219], [2.54, 4.152, 10.188], [3.695, 3.865, 13.294], [2.347, 10.496, 7.671], [8.261, 1.933, 13.287], [4.578, 6.407, 8.15], [9.302, 3.29, 10.366], [9.551, 4.199, 11.642], [7.109, 5.9, 10.868], [9.671, 1.707, 10.513], [7.896, 7.128, 8.317], [5.435, 1.147, 7.081], [3.135, 2.264, 6.574], [9.962, 4.317, 7.362], [8.846, 10.094, 12.72], [4.354, 2.448, 8.976], [2.32, 7.533, 8.06], [6.473, 6.124, 6.391], [8.878, 5.3, 6.638], [1.109, 0.936, 5.554], [4.335, 8.538, 9.714], [0.96, 6.769, 8.535], [9.624, 3.639, 8.808], [4.681, 8.892, 7.285], [5.628, 5.337, 7.542], [1.785, 1.928, 9.338], [3.78, 10.468, 5.476], [0.187, 8.49, 11.912], [4.228, 10.139, 13.119], [1.243, 9.999, 10.051], [5.949, 5.567, 21.077], [7.204, 2.065, 22.659], [0.641, 2.085, 18.828], [5.981, 1.876, 18.876], [8.672, 5.569, 21.264], [5.95, 2.065, 21.076], [5.912, 0.316, 23.033], [6.283, 5.474, 18.837], [5.91, 7.322, 23.033], [10.018, 0.282, 19.38], [2.955, 5.806, 18.163], [7.266, 0.188, 19.146], [0.657, 3.817, 23.025], [9.789, 7.317, 21.552], [3.824, 5.916, 14.316], [10.292, 3.938, 19.37], [8.053, 5.496, 17.505], [6.338, 9.367, 15.741], [8.68, 0.247, 17.696], [7.206, 9.064, 22.659], [6.954, 1.64, 17.08], [3.425, 2.068, 21.273], [5.953, 9.062, 21.075], [9.787, 3.817, 21.551], [0.658, 0.316, 23.026], [3.758, 6.275, 10.781], [8.674, 9.066, 21.265], [4.638, 3.888, 19.426], [10.047, 7.23, 19.485], [4.536, 7.32, 21.563], [1.735, 7.124, 15.754], [8.354, 7.315, 23.082], [3.099, 3.817, 23.085], [4.563, 7.306, 19.26], [5.911, 3.819, 23.034], [2.276, 3.542, 18.984], [8.352, 3.817, 23.077], [1.949, 9.066, 22.658], [2.094, 9.183, 16.966], [0.657, 7.317, 23.026], [1.092, 4.849, 15.687], [9.402, 2.08, 17.706], [8.056, 3.466, 16.887], [6.938, 4.036, 15.276], [2.965, 0.661, 17.129], [0.7, 5.561, 21.069], [5.392, 5.534, 17.124], [1.95, 5.565, 22.657], [7.206, 5.567, 22.658], [1.455, 1.822, 17.05], [4.776, 0.235, 19.466], [8.496, -0.008, 15.464], [9.788, 0.318, 21.553], [3.422, 9.07, 21.273], [3.098, 0.318, 23.088], [3.423, 5.569, 21.271], [0.697, 2.065, 21.071], [8.354, 0.316, 23.08], [4.538, 0.318, 21.564], [7.106, 3.595, 18.813], [8.823, 7.301, 17.935], [0.95, 9.167, 18.924], [5.944, 9.112, 18.93], [4.539, 3.82, 21.562], [6.168, 7.58, 15.161], [5.618, 5.652, 15.184], [7.428, 8.895, 17.31], [0.699, 9.062, 21.071], [8.67, 2.066, 21.264], [1.951, 2.067, 22.657], [3.097, 7.317, 23.086], [1.101, 5.476, 19.05], [10.336, 4.591, 15.136], [3.273, 6.913, 18.849], [9.924, 9.05, 17.545], [1.049, 6.094, 16.239], [2.075, 8.428, 15.816], [7.937, 1.032, 11.122], [0.207, 6.244, 17.342], [8.404, 4.113, 13.533], [6.178, 0.155, 11.322], [9.782, 5.461, 14.265], [3.175, 5.148, 13.428], [2.042, 0.317, 18.988], [4.955, 9.71, 17.073], [9.593, 3.489, 15.511], [6.603, -0.03, 13.935], [3.589, 3.314, 18.706], [2.449, 8.912, 14.599], [6.671, 5.582, 13.322], [4.09, 2.3, 17.882], [7.185, 7.314, 19.175]]}, "run_times": ["melt and quench of 2 cells with the learned potential PET-MAD, 64 runs (164 atoms): 2,029 to 5,369 s each on 4 vCPUs (AMD EPYC, Intel Xeon).", "r²SCAN relaxation, 127 runs (164 atoms): 110 to 740 s each on 16 vCPUs (AMD EPYC, Intel Xeon).", "HSE06 single point, 4 runs (164 atoms): 589 to 679 s each on 16 vCPUs (AMD EPYC)."]}